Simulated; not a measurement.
{"formula": "Li2NpSnCl8", "space_group": "P-1", "property": "Mössbauer parameters", "of": {"nucleus": "119Sn"}, "method": {"name": "r²SCAN", "program": "dft", "known_error": "In our tests its isomer shifts missed 27 measured ones by 0.12 mm/s on average, and its splittings were typically a quarter off, and too large for tin(II)."}, "notes": ["The parameters are for atoms at rest. Velocities are for the γ ray of 23.87 keV. They are calculated without the U, on the structure and in the magnetic order that r²SCAN+U gave. The splitting has the sign of eQVzz, for the excited level's tabulated quadrupole moment Q of −132 mb (Stone, IAEA, INDC(NDS)-0833, 2021).", "The hyperfine field rests on the calculated magnetic order, leaves out its orbital and dipolar parts, and isn't given as a value. At Sb in Pd₂MnSb it was 15% too large (Phys. Rev. C 13, OSTI 7362589).", "The isomer shift is against CaSnO₃ or SnO₂, from the density at the nucleus by a straight line that is fitted to the measured shifts of 27 sites. How well it ranks similar crystals hasn't been tested.", "Spin–orbit coupling is left out, which can move the gradients at and beside Np and Sn. In our tests it moved some heavy elements' by next to nothing, and Bi's in Bi₂Se₃ by over half.", "The gradients are those of the magnetic state, whose order, uneven filling of the orbitals or slight distortion can give a site a gradient or an asymmetry that the structure's symmetry forbids.", "The remaining notes are on the crystal's structure and ground state.", "The ground state's moments on neptunium are the spins alone, without the orbital moments that spin–orbit coupling brings. The real moments on neptunium, and their order, may be quite different, or they may vanish.", "r²SCAN+U can choose the wrong magnetic order, or give one to a crystal that really has none."], "caution": "The crystal's structure or ground state is in some doubt; see the notes after the results.", "structure": {"cell": {"a": 6.459, "b": 6.634, "c": 8.456, "alpha": 72.45, "beta": 89.97, "gamma": 78.84}, "sites": [["Li", "2i", 0.4559, 0.3595, 0.6751], ["Np", "1a", 0, 0, 0], ["Sn", "1b", 0, 0, 0.5], ["Cl", "2i", 0.1144, 0.2259, 0.1771], ["Cl", "2i", 0.1135, 0.2437, 0.7117], ["Cl", "2i", 0.3712, 0.7517, 0.0557], ["Cl", "2i", 0.3981, 0.7353, 0.5527]], "relaxed_in": "r²SCAN+U (U = 1 eV on Np)", "starting_structure": "a calculated one from the Alexandria database"}, "values": {"sites": {"Sn": {"isomer_shift_mm_per_s": 4.33, "quadrupole_splitting_mm_per_s": 0.83, "Vzz_1e21_V_per_m2": -9.21, "asymmetry": 0.75, "Vzz_axis": "towards a neighbouring Cl", "contact_hyperfine_field_T": null}}}, "ground_state": {"method": "r²SCAN+U", "program": "dft", "energy_above_hull_meV_per_atom": 85, "magnetic_order": "ferromagnetic", "kind_of_order_is_decided_in_this_method": false}, "notes_on_the_results": {"notes": ["At Sn the calculation gives a contact hyperfine field of −9.7 T, counted as positive along the crystal's net spin moment.", "By Löwdin's projections, Sn's valence shell holds 1.95 s and 1.24 p electrons, of which the p orbital along the axis of Vzz holds 0.46 electrons, and the two across it 0.39 each on average. These counts move charge from anions to cations, so they compare only between sites with like neighbours, and to about 0.03 electron. In our tests an imbalance of under 0.2 electron followed the gradient poorly. In a few test crystals an s electron was worth about +3.6 mm/s of shift, and a p electron −0.4.", "The remaining notes are on the crystal's structure and ground state.", "The magnetic order is undecided, since the lowest states are too close to rank with confidence.", "The gap depends on the order: in r²SCAN+U and on the same k-points, another state, with opposed spins and no net moment, has a gap that is 0.06 eV wider.", "The electrons with a U may settle in several states, and this is the lowest that a search found in this cell."]}, "run_times": {"this_property": ["r²SCAN single point (12 atoms, 36 k-points, spin-polarised): 98 s on 4 vCPUs (Intel Xeon).", "r²SCAN single point, 2 runs (12 atoms, 120 k-points, spin-polarised): 19 to 66 s each on 16 vCPUs.", "r²SCAN single point with electric field gradients (12 atoms, 120 k-points, spin-polarised): 52 s on 16 vCPUs (Intel Xeon).", "Together these used 43 vCPU-minutes."]}}